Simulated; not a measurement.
{"formula": "Hf2Pd2GaSb", "space_group": "I-42d", "property": "infrared spectrum", "method": {"name": "r²SCAN, from the harmonic vibrations at Γ and the Born charges", "program": "dft", "known_error": "In our tests of r²SCAN on 200 measured infrared and Raman lines of 41 crystals, half of the frequencies were within 1.6% and nine in ten within 7%, soft ones worst, but no intensity was compared with a measurement."}, "notes": ["By symmetry, the optical modes are 2A1 + 4B1, seen in Raman spectra alone; 4B2 + 10E, seen in both Raman and infrared spectra; and 3A2, seen in neither.", "Only a few kinds of bond are examined in naming a mode's motion, so it may also stretch others.", "The lines are at their harmonic, transverse frequencies. Stability away from Γ wasn't calculated. Intensities are areas, averaged over directions and for a mole of the formula as it's written. A relative one has the largest as 100, and is null where symmetry forbids the line. Brackets give the direction of the field that is absorbed. Only the main shares of the kinetic energy are given.", "The values leave out spin–orbit coupling.", "The remaining notes are on the crystal's structure and ground state.", "In an intermetallic compound, boride, carbide or silicide of a transition metal, the gap in r²SCAN can be too wide as well as too narrow."], "caution": "Some of these results are doubtful; see the notes after them.", "structure": {"cell": {"a": 6.235, "c": 12.431}, "sites": [["Hf", "8c", 0, 0, 0.2435], ["Pd", "8d", 0.2469, 0.25, 0.125], ["Ga", "4a", 0, 0, 0], ["Sb", "4b", 0, 0, 0.5]], "relaxed_in": "r²SCAN", "starting_structure": "a calculated one from the Open Quantum Materials Database"}, "values": {"infrared_active_lines": 14, "strongest_line_cm-1": 186, "its_intensity_km_per_mol": 242, "total_intensity_km_per_mol": 936, "highest_polar_longitudinal_frequency_cm-1": 214, "lines": [{"frequency_cm-1": 95, "symmetry": "E (⊥ c)", "relative_intensity": 1, "raman_active": true, "kinetic_energy": "Hf 81%, Pd 15%"}, {"frequency_cm-1": 99, "symmetry": "E (⊥ c)", "relative_intensity": 1, "raman_active": true, "kinetic_energy": "Hf 56%, Sb 26%"}, {"frequency_cm-1": 101, "symmetry": "B1", "relative_intensity": null, "raman_active": true, "kinetic_energy": "Hf 60%, Sb 29%"}, {"frequency_cm-1": 112, "symmetry": "E (⊥ c)", "relative_intensity": 0, "raman_active": true, "kinetic_energy": "Hf 75%, Pd 22%"}, {"frequency_cm-1": 118, "symmetry": "A1", "relative_intensity": null, "raman_active": true, "kinetic_energy": "Hf 80%, Pd 20%"}, {"frequency_cm-1": 118, "symmetry": "A2", "relative_intensity": null, "raman_active": false, "kinetic_energy": "Hf 81%, Pd 19%"}, {"frequency_cm-1": 126, "symmetry": "B2 (∥ c)", "relative_intensity": 2, "raman_active": true, "kinetic_energy": "Sb 45%, Pd 40%"}, {"frequency_cm-1": 127, "symmetry": "E (⊥ c)", "relative_intensity": 0, "raman_active": true, "kinetic_energy": "Sb 46%, Pd 23%, Hf 15%"}, {"frequency_cm-1": 129, "symmetry": "E (⊥ c)", "relative_intensity": 2, "raman_active": true, "kinetic_energy": "Pd 46%, Ga 42%"}, {"frequency_cm-1": 134, "symmetry": "B1", "relative_intensity": null, "raman_active": true, "kinetic_energy": "Pd 32%, Ga 32%, Sb 21%"}, {"frequency_cm-1": 157, "symmetry": "E (⊥ c)", "relative_intensity": 27, "raman_active": true, "kinetic_energy": "Ga 44%, Hf 40%"}, {"frequency_cm-1": 157, "symmetry": "B2 (∥ c)", "relative_intensity": 37, "raman_active": true, "kinetic_energy": "Hf 44%, Pd 21%, Ga 18%"}, {"frequency_cm-1": 163, "symmetry": "A2", "relative_intensity": null, "raman_active": false, "kinetic_energy": "Pd 89%"}, {"frequency_cm-1": 171, "symmetry": "A1", "relative_intensity": null, "raman_active": true, "kinetic_energy": "Pd 80%, Hf 20%"}, {"frequency_cm-1": 181, "symmetry": "E (⊥ c)", "relative_intensity": 14, "raman_active": true, "kinetic_energy": "Ga 41%, Hf 23%, Pd 19%"}, {"frequency_cm-1": 184, "symmetry": "A2", "relative_intensity": null, "raman_active": false, "kinetic_energy": "Pd 92%", "motion": "stretches Pd–Sb"}, {"frequency_cm-1": 185, "symmetry": "B2 (∥ c)", "relative_intensity": 55, "raman_active": true, "kinetic_energy": "Ga 58%, Pd 42%"}, {"frequency_cm-1": 186, "symmetry": "E (⊥ c)", "relative_intensity": 100, "raman_active": true, "kinetic_energy": "Ga 31%, Pd 28%, Hf 28%"}, {"frequency_cm-1": 187, "symmetry": "B1", "relative_intensity": null, "raman_active": true, "kinetic_energy": "Sb 45%, Ga 22%, Hf 19%", "motion": "stretches Pd–Sb"}, {"frequency_cm-1": 195, "symmetry": "E (⊥ c)", "relative_intensity": 93, "raman_active": true, "kinetic_energy": "Pd 54%, Sb 24%", "motion": "stretches Pd–Sb"}, {"frequency_cm-1": 197, "symmetry": "B1", "relative_intensity": null, "raman_active": true, "kinetic_energy": "Pd 45%, Ga 44%"}, {"frequency_cm-1": 205, "symmetry": "B2 (∥ c)", "relative_intensity": 36, "raman_active": true, "kinetic_energy": "Pd 70%, Sb 22%", "motion": "stretches Pd–Sb"}, {"frequency_cm-1": 211, "symmetry": "E (⊥ c)", "relative_intensity": 19, "raman_active": true, "kinetic_energy": "Pd 49%, Sb 34%, Hf 17%", "motion": "stretches Pd–Sb"}]}, "ground_state": {"method": "r²SCAN", "program": "dft", "energy_above_hull_meV_per_atom": 0, "magnetic_order": "none"}, "notes_on_the_results": {"notes": ["The second strongest line, at 195 cm⁻¹, is 93% as strong as the strongest, so a small error could make them change places.", "The Born charges, as means over directions and each element's atoms, are 2.75 for Hf, −3.42 for Pd, 0.76 for Ga and 0.57 for Sb."]}, "run_times": {"this_property": ["r²SCAN DFPT Γ-point phonons, permittivity and Born charges with their ground state (12 atoms, 147 k-points, 9×9×9 k-mesh for the density and further k-points of its own for the field's response): 4.3 min on 16 vCPUs (Intel Xeon)."]}}